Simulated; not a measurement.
{"formula": "MnCo3Ga2", "space_group": "Cmmm", "property": "electric field gradients and quadrupole couplings", "method": {"name": "r²SCAN", "program": "dft", "known_error": "In our tests on 74 crystals, none a known magnet or with a U, 83 quadrupole couplings lay typically 10% from the measured ones, but small ones can be far off, and in four salts with nearly degenerate d orbitals Fe's Mössbauer splittings were mostly 1.6 to 3 times too large."}, "notes": ["The gradients are for atoms at rest. Vzz is the tensor's principal value of largest size. A coupling is the size of eQVzz/h, for the isotope's tabulated quadrupole moment Q (Stone, IAEA, INDC(NDS)-0833, 2021). A site's number counts its element's sites in the structure's order.", "The gradients are those of the magnetic state, whose order, uneven filling of the orbitals or slight distortion can give a site a gradient or an asymmetry that the structure's symmetry forbids. Where it makes a site's atoms differ, the largest is given. An NQR line leaves out the hyperfine field of that order, which would split it.", "The remaining notes are on the crystal's structure and ground state.", "r²SCAN puts the magnetic metals Cr, Fe and Co too low in energy beside many of their compounds, so one that has been made can seem unstable, most of all where that element is among its competing phases.", "r²SCAN can give a metal moments that are too large, or that the real one lacks, and can choose the wrong order."], "caution": "Some of these results are doubtful; see the notes after them.", "values": {"sites": {"Mn": {"Vzz_1e21_V_per_m2": -1.81, "asymmetry": 0.54, "isotope": "55Mn", "quadrupole_coupling_size_MHz": 14.5, "highest_NQR_line_MHz": 4.13}, "Co1": {"Vzz_1e21_V_per_m2": -1.63, "asymmetry": 0.51, "isotope": "59Co", "quadrupole_coupling_size_MHz": 16.5, "highest_NQR_line_MHz": 3.44}, "Co2": {"Vzz_1e21_V_per_m2": 1.25, "asymmetry": 0.87, "isotope": "59Co", "quadrupole_coupling_size_MHz": 12.7, "highest_NQR_line_MHz": 2.5}, "Ga": {"Vzz_1e21_V_per_m2": 1.01, "asymmetry": 0.17, "Vzz_axis": "along c", "isotope": "69Ga", "quadrupole_coupling_size_MHz": 4.18, "highest_NQR_line_MHz": 2.1}}}, "structure": {"cell": {"a": 3.989, "b": 11.938, "c": 2.967}, "sites": [["Mn", "2a", 0, 0, 0], ["Co", "2c", 0.5, 0, 0.5], ["Co", "4j", 0, 0.1702, 0.5], ["Ga", "4i", 0, 0.339, 0]], "relaxed_in": "r²SCAN", "starting_structure": "a calculated one from the Alexandria database"}, "ground_state": {"method": "r²SCAN", "program": "dft", "energy_above_hull_meV_per_atom": 14, "magnetic_order": "antiferromagnetic"}, "notes_on_the_results": {"notes": ["By Löwdin's projections, Ga's p orbital along the axis of Vzz holds 0.83 electrons, and the two across it 0.89 each on average. These counts move charge from anions to cations, so they compare only between sites with like neighbours, and to about 0.03 electron. In our tests an imbalance of under 0.2 electron followed the gradient poorly.", "At Mn, Co1 and Co2, a coarser mesh of k-points may change the gradient by up to a quarter, or by 0.04 × 10²¹ V/m² where it is small.", "Where the asymmetry is near 1, Vzz's sign and axis say little.", "The remaining notes are on the crystal's structure and ground state.", "The crystal lies 14 meV per atom above another structure of this formula, one built by analogy with a form of TiCo₃Ga₂, in space group P-3m1."]}, "run_times": {"this_property": ["r²SCAN single point with electric field gradients, 2 runs (12 atoms, spin-polarised): 17 s (594 k-points) and 56 s (1,320 k-points) on 16 vCPUs (AMD EPYC).", "r²SCAN single point (12 atoms, 594 k-points, spin-polarised): 43 s on 16 vCPUs (AMD EPYC).", "Together these used 31 vCPU-minutes."]}}